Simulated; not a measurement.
{"formula": "C14H14O6", "space_group": "P-1", "property": "effective masses", "method": {"name": "r²SCAN+rVV10 without spin–orbit coupling or phonons, as the bare bands' conductivity masses, averaged over each edge's carriers at 300 K", "program": "The DFT code and BoltzTraP2 26.3.1"}, "notes": ["A carrier's mass is the harmonic mean over directions.", "The distance to the next band is the least at one k-point, among the states within 0.1 eV of the edge.", "A density-of-states mass gives the effective density of states at 300 K, and can lie under the conductivity mass where a band isn't parabolic.", "Values are capped at 50 mₑ. A heavier mass is only rough, and the interpolation's noise can make it far too light.", "Coordinates of k are in the reciprocal axes of the conventional cell."], "caution": "The crystal's structure or ground state is in some doubt; see the notes after the results.", "values": {"electron_mass_mₑ": 32, "electron_masses_by_direction_mₑ": {"at 14° from the normal to the bc plane": 16, "at 20° from b": "over 50", "at 17° from the normal to the ab plane": "over 50"}, "electron_density_of_states_mass_mₑ": 11, "effective_density_of_conduction_states_at_300_K_per_cm3": 9e+20, "conduction_bottom_at": "Γ", "distance_to_the_next_conduction_band_eV": 0.17, "hole_mass_mₑ": 4.2, "hole_masses_by_direction_mₑ": {"at 9° from b": 1.9, "at 4° from a": 5.8, "normal to the ab plane": "over 50"}, "hole_density_of_states_mass_mₑ": 4.5, "effective_density_of_valence_states_at_300_K_per_cm3": 2.4e+20, "valence_top_at": "zone-boundary point k = (0, 0, 0.5)", "distance_to_the_next_valence_band_eV": 0.24}, "structure": {"cell": {"a": 5.803, "b": 9.004, "c": 11.874, "alpha": 98.86, "beta": 97.14, "gamma": 94.97}, "sites": [["C", "2i", 0.0076, 0.2785, 0.4234], ["C", "2i", 0.0577, 0.317, 0.0587], ["C", "2i", 0.0745, 0.8837, 0.1057], ["C", "2i", 0.106, 0.8052, -0.0027], ["C", "2i", 0.1287, 0.1569, 0.847], ["C", "2i", 0.151, 0.5185, 0.2163], ["C", "2i", 0.2415, 0.01, 0.158], ["C", "2i", 0.2381, 0.9952, 0.3678], ["C", "2i", 0.2529, 0.3562, 0.009], ["C", "2i", 0.2457, 0.2443, 0.4733], ["C", "2i", 0.2892, 0.2739, 0.9037], ["C", "2i", 0.2923, 0.0723, 0.2717], ["C", "2i", 0.3202, 0.3188, 0.5961], ["C", "2i", 0.4306, 0.2209, 0.3025], ["H", "2i", 0.0388, 0.7733, 0.6666], ["H", "2i", 0.007, 0.4003, 0.4283], ["H", "2i", 0.0779, 0.5586, 0.2938], ["H", "2i", 0.1212, 0.7628, 0.5261], ["H", "2i", 0.1457, 0.6049, 0.161], ["H", "2i", 0.1611, 0.0914, 0.7673], ["H", "2i", 0.1899, 0.2835, 0.648], ["H", "2i", 0.307, 0.782, 0.8776], ["H", "2i", 0.3302, 0.4938, 0.2386], ["H", "2i", 0.3321, 0.0662, 0.0988], ["H", "2i", 0.3341, 0.4414, 0.6019], ["H", "2i", 0.3813, 0.4472, 0.0538], ["H", "2i", 0.4475, 0.3012, 0.8678], ["H", "2i", 0.4888, 0.2845, 0.6273], ["O", "2i", 0.006, 0.3844, 0.1611], ["O", "2i", 0.2059, 0.8594, 0.3624], ["O", "2i", 0.2498, 0.0845, 0.4712], ["O", "2i", 0.294, 0.8464, 0.9509], ["O", "2i", 0.4229, 0.2969, 0.4084], ["O", "2i", 0.448, 0.7199, 0.7585]], "relaxed_in": "r²SCAN+rVV10", "starting_structure": "a measured one from the Crystallography Open Database"}, "ground_state": {"method": "r²SCAN+rVV10", "program": "dft", "energy_above_hull_meV_per_atom": 226, "magnetic_order": "none"}, "notes_on_the_results": {"notes": ["Electrons, whose edge lies at Γ: 15.9 mₑ at 14° from the normal to the bc plane, 55 at 20° from b and 86 at 17° from the normal to the ab plane, with a harmonic mean of 32.3. Their density-of-states mass, with all bands and valleys, is 10.9 mₑ. At the edge's own wavevector, the next band lies 0.38 eV higher. Among the states within 0.1 eV of the edge, that vertical distance falls to about 0.17 eV.", "The valence band comes within 0.02 eV of its top at Γ too.", "Holes, whose edge lies at the zone-boundary point k = (0, 0, 0.5): 1.87 mₑ at 9° from b, 5.79 at 4° from a and 340 normal to the ab plane, with a harmonic mean of 4.22. Their band comes within 0.02 eV of that edge at Γ, where the gap counts as direct. Their density-of-states mass, with all bands and valleys, is 4.55 mₑ. At the edge's own wavevector, the next band lies 0.44 eV lower. Among the states within 0.1 eV of the edge, that vertical distance falls to about 0.24 eV.", "The remaining notes are on the crystal's structure and ground state.", "Its volume ends 5% smaller than in the measured structure from which it began. The calculation leaves out thermal and zero-point expansion.", "In our tests on crystals of molecules, so narrow a gap in r²SCAN+rVV10 was typically 25 to 40% narrower than HSE06's, which may itself be too narrow."], "on_the_method": {"known_error": "We have no test on crystals of molecules or on bands as narrow as its electrons' and holes', whose masses depend strongly on the functional, and whose real carriers often hop as small polarons."}}, "run_times": {"this_property": ["r²SCAN+rVV10 single point with band energies, 5 runs (68 atoms, 16 k-points): from 33 s (bands at 121 k-points) to 3.0 min (bands at 320 k-points) on 16 vCPUs (Intel Xeon), summing to 7.2 min.", "BoltzTraP2, band interpolation and Boltzmann transport (68 atoms, 4 bands, 426 irreducible k-points): 3 s on 4 vCPUs (AMD EPYC).", "Together these used 1.9 vCPU-hours."]}}